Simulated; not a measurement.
{"step": "Al(N(CH3)2)2Cl* → Al(N(CH3)2)Cl* + N(CH3)2*", "face": "η₂-CuAl(001)", "about": "Part of a network of reactions for the thermal atomic layer deposition of CuAl on itself. The slab was cut from the crystal at rev-vdW-DF2's lattice (a = 12.064, b = 4.085, c = 6.914 Å), and is 11.3 Å thick, with its lowest 70% of atoms held and Al and Cu outermost. That cell is monoclinic, with β = 124.9°. In rev-vdW-DF2 it had the lowest surface energy of 43 endings of 6 low-index faces that aren't polar, each in its smallest cell, at chemical potentials midway between those of the film's equilibria with its two neighbouring solids. In rev-vdW-DF2's tests of this slab with Cl, CO and an adatom, a finer k-mesh than the energies' moved an energy of adsorption by up to 0.02 eV (1.6%), a wider cell (where the site was the same) by 0.01 eV (1.1%), and more held layers by 0.05 eV (3.6%), where the percentages are of those energies' mean size. The film is taken to be this form of the crystal, though it may grow in another, or be amorphous.", "method": "Plane-wave PAW DFT in our DFT code. rev-vdW-DF2 made the structures and vibrations, from starts that learned potentials proposed, and r²SCAN+rVV10, optB88-vdW and RPBE are single points on those structures. optB88-vdW is close kin to rev-vdW-DF2, so their agreement shows little, and RPBE has no dispersion, so it binds large fragments too weakly. A star marks what is adsorbed. Each fragment is alone in its cell on a clean face, where a film that grows is crowded and rough. Energies are electronic, with no zero-point energy unless they say so. The slab is Al60Cu55, with its lowest 80 atoms held, in a cell of 1.23 nm² by 27.5 Å, with a dipole correction. Its k-mesh is 2×2 shifted for structures and 3×3 shifted for energies, which are extrapolated from a Gaussian smearing of 0.2 eV. Each energy had a search for lower electronic states. rev-vdW-DF2's also tested for a magnet, and the other methods have spin only where it found one. Wavenumbers are with the slab held still, so by the reduced mass the stretch of a bond to one of its atoms is too low, by up to about half where that atom is much the lighter. Reactants and products are each at their lowest found, and apart, from runs that aren't among those timed here. Free molecules and solids were relaxed in rev-vdW-DF2 too, in cells and meshes of their own, and each method has one cutoff for them and the slab. Atoms count as bonded within 1.22 times the sum of their covalent radii plus 0.1 Å, and hollows of different stacking aren't told apart.", "search": "The learned potential PET-MAD began 18 scans and 40 guesses with the bonds half made, and refined the lowest, which it also tried at 24 other places. Another learned potential climbed from 32 copies of the lowest tops. DFT tried 3 of the lowest paths, and a lower one may exist. Moves between sites and conformers are taken to be faster than the step. One calculator jumped between all these structures, which is the likely cause of any warning on its trajectory's energy.", "known_errors": ["Against 15 barriers of small molecules on Ru, Rh, Ir and NiAl, derived from measurements (three are those of functionals that match molecular beams, one of them RPBE), the mean absolute error was 0.41 eV (46% of the mean size) in rev-vdW-DF2, 0.50 (55%) in r²SCAN+rVV10, 0.35 (39%) in optB88-vdW and 0.16 (18%) in RPBE. On average rev-vdW-DF2 put the 7 from the gas 0.56 eV (77%) too low, the 5 splittings on the surface 0.29 eV (31%) too low and the 3 recombinations 0.28 eV (22%) too high. In rev-vdW-DF2, 29 differences between them of over 0.2 eV (0.87 on average) were 58% off, and 86% had the right sign. So rev-vdW-DF2 missed our pass mark (0.2 eV and 25%, with differences under 50% off and 85% right in sign). RPBE met it. Trends between faces are barely tested. No measured case had a halogen, a precursor or a large ligand, or was on Mo or a silicide.", "In all 26 whole reactions that were checked against tabulated enthalpies (of metal halides, carbonyls and RuO₄), all four methods put the way from the gaseous precursor to the film too far uphill, by a mean 1.6 to 1.9 eV a molecule (47% to 57% of the mean size). Their spread doesn't show this error, and how it's shared among the steps is unknown.", "A random 162 steps were searched again on PET-MAD alone, about three times as hard and from another seed. In rev-vdW-DF2 its top was over 0.1 eV lower (about 14% of a typical barrier) in 24, and that much higher in 11. Only 10 of the lower ones were converged saddles that lead to the products, and those were at most 0.5 eV lower.", "As a test of the program alone, VASP made r²SCAN+rVV10 single points on the same structures for 1099 steps of smaller fragments without spin. Its barriers differed from our DFT code's by a mean 0.004 eV (0.6% of their mean size), and by at most 0.03."], "outcome": "The top is a saddle that was converged on DFT's forces, with a negative curvature along its mode. DFT relaxations from its two sides gave the structures before and after it. Those could stop at 0.05 eV/Å, so either may be a shelf and no true minimum.", "top_above_the_reactants_eV": {"rev-vdW-DF2": 1.09, "r²SCAN+rVV10": 1.11, "optB88-vdW": 1.15, "RPBE": 0.95, "range": "0.20 eV, 19% of their mean size (0.06 eV without RPBE)"}, "top_above_the_free_molecule_eV": {"rev-vdW-DF2": -2.14, "r²SCAN+rVV10": -2.27, "optB88-vdW": -2.25, "RPBE": -0.65, "range": "1.62 eV, 89% of their mean size (0.13 eV without RPBE)", "signs": "agree"}, "reaction_energy_eV": {"rev-vdW-DF2": 0.39, "r²SCAN+rVV10": 0.5, "optB88-vdW": 0.43, "RPBE": 0.21, "range": "0.29 eV, 76% of their mean size (0.11 eV without RPBE)", "signs": "agree"}, "rates": {"about": "By transition-state theory, at kT/h over the highest in free energy of the top and the two sides, with no tunnelling, diffusion or count of equivalent paths. Where two fragments meet, a constant is per site, and is to be multiplied by both coverages. The adsorbate's atoms vibrate harmonically on a rigid slab, with imaginary modes and those under 50 cm⁻¹ raised to that, which understates the entropy of what is loosely bound.", "°C": [200, 300, 400], "forward": {"rev-vdW-DF2_zero_point_change_to_the_top_eV": -0.07, "rev-vdW-DF2_prefactor_over_the_top_at_300_°C_per_s": "3.1e+13", "log10_rate_constant_per_s": {"rev-vdW-DF2": [2.6, 4.5, 5.9], "r²SCAN+rVV10": [2.4, 4.4, 5.8], "optB88-vdW": [1.9, 4.0, 5.4], "RPBE": [4.0, 5.7, 6.9], "range": [2.1, 1.7, 1.5], "range_without_RPBE": [0.7, 0.5, 0.5]}}, "backward": {"rev-vdW-DF2_zero_point_change_to_the_top_eV": -0.03, "rev-vdW-DF2_prefactor_over_the_top_at_300_°C_per_s": "4.8e+12", "log10_rate_constant_per_s": {"rev-vdW-DF2": [5.5, 6.8, 7.7], "r²SCAN+rVV10": [6.5, 7.6, 8.3], "optB88-vdW": [5.3, 6.6, 7.5], "RPBE": [5.0, 6.4, 7.3], "range": [1.5, 1.2, 1.0], "range_without_RPBE": [1.2, 1.0, 0.8]}}, "from_the_gas": {"about": "Of an ideal gas that is trapped at every collision, and then either leaves or takes this step, on 15 sites a nm².", "collisions_per_site_and_s_at_10_Pa": [6600.0, 6000.0, 5500.0], "log10_chance_per_collision": {"rev-vdW-DF2": [0.0, 0.0, 0.0], "r²SCAN+rVV10": [0.0, 0.0, 0.0], "optB88-vdW": [0.0, 0.0, 0.0], "RPBE": [-0.3, -1.1, -1.8], "range": [0.3, 1.1, 1.8], "range_without_RPBE": [0.0, 0.0, 0.0]}}}, "in_rev-vdW-DF2": {"apart": {"Al(N(CH3)2)2Cl*": "Al to 1 Al; N to 1 Al (×2)", "Al(N(CH3)2)Cl*": "Al to 3 Al and 1 Cu; N to 1 Al", "N(CH3)2*": "N to 2 Al"}, "along_the_path": {"before": {"eV_against_the_top_on_the_structures_mesh": -0.29, "parting_Al1–N15_Å": 1.98, "bonded": "Al to 3 Al and 1 Cu; N to 1 Al (×2); Cl to 1 Al"}, "top": {"eV_against_the_top_on_the_structures_mesh": 0.0, "parting_Al1–N15_Å": 2.73, "bonded": "Al to 2 Al and 1 Cu; N to 1 Al (×2)"}, "after": {"eV_against_the_top_on_the_structures_mesh": -0.06, "parting_Al1–N15_Å": 3.62, "bonded": "Al to 2 Al and 1 Cu; N to 1 Al (×2)"}}, "at_the_top": {"bonds_to_the_slab_Å": {"Al1–Cu(s)": [2.34], "Al1–Al(s)": [2.92, 2.94], "N6–Al(s)": [2.0], "N15–Al(s)": [1.9]}, "own_bonds_Å": {"Al1–N6": 2.04, "C2–N6": 1.48, "N6–C7": 1.48, "C11–N15": 1.46, "N15–C16": 1.46, "Al1–Cl20": 2.15}, "bader_charge_e": -0.68, "bader_charges_e": {"Al1": 1.79, "C2": 0.28, "N6": -1.48, "C7": 0.28, "C11": 0.32, "N15": -1.36, "C16": 0.32, "Cl20": -0.8}, "work_function_eV": {"clean": 4.09, "with_it": 4.05}, "d_band_centre_of_the_bonded_atoms_when_clean_eV": -3.45, "largest_move_of_a_slab_atom_Å": 0.41, "wavenumbers_cm-1": "66i 29 70 76 81 103 140 162 180 191 200 223 238 246 260 268 276 288 294 322 435 474 498 514 880 910 1014 1031 1068 1073 1089 1114 1123 1137 1200 1204 1374 1377 1399 1405 1409 1421 1424 1427 1433 1439 1446 1450 2828 2846 2873 2889 2896 2926 2952 2954 2958 2967 2968 2995", "structure_Å": "Al1 0.00 0.00 2.12; C2 -1.10 -2.60 2.68; H3 -1.12 -3.70 2.58; H4 -1.97 -2.19 2.13; H5 -1.22 -2.34 3.75; N6 0.16 -2.04 2.15; C7 1.28 -2.59 2.94; H8 1.34 -3.69 2.81; H9 1.15 -2.36 4.01; H10 2.24 -2.15 2.59; C11 0.14 3.35 2.57; H12 -0.02 4.44 2.45; H13 1.05 3.08 2.00; H14 0.36 3.15 3.63; N15 -0.99 2.55 2.12; C16 -2.12 2.71 3.04; H17 -1.83 2.42 4.06; H18 -2.48 3.76 3.07; H19 -2.96 2.08 2.72; Cl20 0.33 0.37 4.21; Al(s) 0.48 -2.15 0.18; Cu(s) -0.48 0.20 -0.17; Al(s) 1.97 0.35 -0.01; Al(s) -1.42 2.49 0.28"}}, "notes": ["No barrier was sought between the gas and its adsorbed state."], "run_times": ["a search for a fragment's poses with the learned potential PET-MAD (135 atoms): 761 s on 16 vCPUs (Intel Xeon).", "a search for a step's saddles with the learned potential PET-MAD (135 atoms): 2,236 s on 16 vCPUs (Intel Xeon).", "rev-vdW-DF2 search for a saddle and its ends in our DFT code, with the learned potential PET-MAD choosing the steps, 2 runs (135 atoms): 477 to 7,728 s each on 16 vCPUs (AMD EPYC, Intel Xeon).", "rev-vdW-DF2 relaxation of a slab in our DFT code (115 atoms): 109 s on 16 vCPUs (Intel Xeon).", "rev-vdW-DF2 single point on a slab in our DFT code, with a search for lower electronic states, 3 runs (115 to 135 atoms): 61 to 696 s each on 16 vCPUs (AMD EPYC, Intel Xeon).", "r²SCAN+rVV10 single point on a slab in our DFT code, with a search for lower electronic states, 2 runs (115 to 135 atoms): 171 to 176 s each on 16 vCPUs (AMD EPYC).", "optB88-vdW single point on a slab in our DFT code, with a search for lower electronic states, 2 runs (115 to 135 atoms): 67 to 266 s each on 16 vCPUs (AMD EPYC, Intel Xeon).", "RPBE single point on a slab in our DFT code, with a search for lower electronic states, 2 runs (115 to 135 atoms): 43 to 51 s each on 16 vCPUs (AMD EPYC).", "searches for saddles and their ends with a learned potential, and not DFT (135 atoms): 24 s on one shared H100.", "rev-vdW-DF2 force constants of an adsorbate by finite differences in our DFT code, 4 runs (135 atoms): 588 to 949 s each on 16 vCPUs (AMD EPYC, Intel Xeon)."]}